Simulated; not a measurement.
{"formula": "K2Ru(SO4)2·6H2O", "space_group": "P2_1/c", "property": "spin–orbit splittings at the band edges", "method": {"name": "r²SCAN with spin–orbit coupling", "program": "dft", "known_error": "In our tests on 11 semiconductors with no atom heavier than tellurium, r²SCAN's split-off energies were typically 5% under the measured ones (in Carrier and Wei, arXiv:cond-mat/0403409), while its gaps are usually too narrow, and its spin splittings have had only one test against measurement (Sakano et al., arXiv:1205.3005)."}, "notes": ["The bands, and so the gap, were made self-consistent with spin–orbit coupling, with no atom moved.", "The crystal has an inversion, which with time reversal keeps every level twofold, so no band's spins are split.", "Coordinates of k are in the reciprocal axes of the conventional cell.", "The remaining notes are on the crystal's structure and ground state.", "The gap in r²SCAN is typically 20 to 30% too narrow, by our tests."], "values": {"r²SCAN_gap_without_the_coupling_eV": 2.7, "r²SCAN_gap_with_the_coupling_eV": 2.64, "valence_top_at": "zone-boundary point k = (0.5, 0, 0)", "conduction_bottom_at": "Γ", "valence_spin_splitting_meV": 0, "valence_spin_splitting_coefficient_α_eV_Å": 0, "conduction_spin_splitting_meV": 0, "conduction_spin_splitting_coefficient_α_eV_Å": 0}, "structure": {"cell": {"a": 6.142, "b": 12.257, "c": 8.863, "beta": 104.89}, "sites": [["K", "4e", 0.3531, 0.155, 0.6422], ["Ru", "2a", 0, 0, 0], ["H", "4e", 0.0026, 0.1918, 0.8623], ["H", "4e", 0.0683, 0.6028, 0.7692], ["H", "4e", 0.0951, 0.1222, 0.2569], ["H", "4e", 0.3237, 0.0871, 0.2209], ["H", "4e", 0.3314, 0.6478, 0.5283], ["H", "4e", 0.3514, 0.559, 0.4067], ["S", "4e", 0.2714, 0.6318, 0.0843], ["O", "4e", 0.041, 0.1186, 0.832], ["O", "4e", 0.0486, 0.6705, 0.1004], ["O", "4e", 0.1706, 0.1136, 0.1728], ["O", "4e", 0.2441, 0.57, 0.9375], ["O", "4e", 0.3173, 0.5688, 0.508], ["O", "4e", 0.379, 0.5599, 0.2173], ["O", "4e", 0.4217, 0.727, 0.085]], "relaxed_in": "r²SCAN", "starting_structure": "a calculated one from the Materials Project"}, "ground_state": {"method": "r²SCAN", "program": "dft", "energy_above_hull_meV_per_atom": 27, "magnetic_order": "none"}, "notes_on_the_results": {"notes": ["Without the coupling, neither edge is a threefold level that lies clear of the other bands, so no split-off energy is given."]}, "run_times": {"this_property": ["r²SCAN+SOC single point with band energies (62 atoms, 20 k-points, with a search for the band edges over many further k-points): 35 s on 16 vCPUs (AMD EPYC)."]}}